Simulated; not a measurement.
{"formula": "RuGa3", "space_group": "P4_2/mnm", "property": "infrared spectrum", "method": {"name": "r²SCAN, from the harmonic vibrations at Γ and the Born charges", "program": "dft", "known_error": "In our tests of r²SCAN on 200 measured infrared and Raman lines of 41 crystals, half of the frequencies were within 1.6% and nine in ten within 7%, soft ones worst, but no intensity was compared with a measurement."}, "notes": ["By symmetry, the optical modes are 3A1g + 2B1g + 3B2g + 4Eg, seen in Raman spectra alone; 3A2u + 8Eu, seen in infrared spectra alone; and 2A1u + 2A2g + 4B1u + 2B2u, seen in neither.", "The lines are at their harmonic, transverse frequencies. Stability away from Γ wasn't calculated. Intensities are areas, averaged over directions and for a mole of the formula as it's written. A relative one has the largest as 100, and is null where symmetry forbids the line. Brackets give the direction of the field that is absorbed. Only the main shares of the kinetic energy are given.", "The remaining notes are on the crystal's structure and ground state.", "In an intermetallic compound, boride, carbide or silicide of a transition metal, the gap in r²SCAN can be too wide as well as too narrow."], "structure": {"cell": {"a": 6.461, "c": 6.727}, "sites": [["Ru", "4f", 0.1598, 0.1598, 0], ["Ga", "4c", 0, 0.5, 0], ["Ga", "8j", 0.3455, 0.3455, 0.2655]], "relaxed_in": "r²SCAN", "starting_structure": "a measured one from the Crystallography Open Database"}, "values": {"infrared_active_lines": 11, "strongest_line_cm-1": 315, "its_intensity_km_per_mol": 709, "total_intensity_km_per_mol": 2499, "highest_polar_longitudinal_frequency_cm-1": 345, "lines": [{"frequency_cm-1": 68, "symmetry": "B2u", "relative_intensity": null, "raman_active": false, "kinetic_energy": "Ga 100%"}, {"frequency_cm-1": 68, "symmetry": "A1u", "relative_intensity": null, "raman_active": false, "kinetic_energy": "Ga 100%"}, {"frequency_cm-1": 80, "symmetry": "Eu (⊥ c)", "relative_intensity": 3, "raman_active": false, "kinetic_energy": "Ga 99%"}, {"frequency_cm-1": 83, "symmetry": "A2u (∥ c)", "relative_intensity": 21, "raman_active": false, "kinetic_energy": "Ga 89%"}, {"frequency_cm-1": 85, "symmetry": "Eg", "relative_intensity": null, "raman_active": true, "kinetic_energy": "Ga 99%"}, {"frequency_cm-1": 102, "symmetry": "B1u", "relative_intensity": null, "raman_active": false, "kinetic_energy": "Ga 99%"}, {"frequency_cm-1": 105, "symmetry": "Eu (⊥ c)", "relative_intensity": 0, "raman_active": false, "kinetic_energy": "Ga 92%"}, {"frequency_cm-1": 108, "symmetry": "A1u", "relative_intensity": null, "raman_active": false, "kinetic_energy": "Ga 100%"}, {"frequency_cm-1": 118, "symmetry": "B1g", "relative_intensity": null, "raman_active": true, "kinetic_energy": "Ga 94%"}, {"frequency_cm-1": 127, "symmetry": "B1u", "relative_intensity": null, "raman_active": false, "kinetic_energy": "Ga 99%"}, {"frequency_cm-1": 133, "symmetry": "Eg", "relative_intensity": null, "raman_active": true, "kinetic_energy": "Ga 93%"}, {"frequency_cm-1": 136, "symmetry": "A1g", "relative_intensity": null, "raman_active": true, "kinetic_energy": "Ga 93%"}, {"frequency_cm-1": 141, "symmetry": "A2g", "relative_intensity": null, "raman_active": false, "kinetic_energy": "Ga 100%"}, {"frequency_cm-1": 147, "symmetry": "Eu (⊥ c)", "relative_intensity": 21, "raman_active": false, "kinetic_energy": "Ga 75%, Ru 25%"}, {"frequency_cm-1": 151, "symmetry": "A2u (∥ c)", "relative_intensity": 11, "raman_active": false, "kinetic_energy": "Ga 83%, Ru 17%"}, {"frequency_cm-1": 152, "symmetry": "B2g", "relative_intensity": null, "raman_active": true, "kinetic_energy": "Ga 99%"}, {"frequency_cm-1": 157, "symmetry": "Eu (⊥ c)", "relative_intensity": 3, "raman_active": false, "kinetic_energy": "Ga 85%, Ru 15%"}, {"frequency_cm-1": 159, "symmetry": "Eg", "relative_intensity": null, "raman_active": true, "kinetic_energy": "Ru 54%, Ga 46%"}, {"frequency_cm-1": 159, "symmetry": "B2u", "relative_intensity": null, "raman_active": false, "kinetic_energy": "Ga 100%"}, {"frequency_cm-1": 181, "symmetry": "A1g", "relative_intensity": null, "raman_active": true, "kinetic_energy": "Ga 65%, Ru 35%"}, {"frequency_cm-1": 196, "symmetry": "Eu (⊥ c)", "relative_intensity": 72, "raman_active": false, "kinetic_energy": "Ru 54%, Ga 46%"}, {"frequency_cm-1": 217, "symmetry": "B1g", "relative_intensity": null, "raman_active": true, "kinetic_energy": "Ru 94%"}, {"frequency_cm-1": 233, "symmetry": "B1u", "relative_intensity": null, "raman_active": false, "kinetic_energy": "Ru 65%, Ga 35%"}, {"frequency_cm-1": 233, "symmetry": "Eu (⊥ c)", "relative_intensity": 27, "raman_active": false, "kinetic_energy": "Ga 91%"}, {"frequency_cm-1": 234, "symmetry": "A2g", "relative_intensity": null, "raman_active": false, "kinetic_energy": "Ru 100%"}, {"frequency_cm-1": 236, "symmetry": "B1u", "relative_intensity": null, "raman_active": false, "kinetic_energy": "Ga 66%, Ru 34%"}, {"frequency_cm-1": 247, "symmetry": "Eg", "relative_intensity": null, "raman_active": true, "kinetic_energy": "Ga 62%, Ru 38%"}, {"frequency_cm-1": 259, "symmetry": "B2g", "relative_intensity": null, "raman_active": true, "kinetic_energy": "Ga 75%, Ru 25%"}, {"frequency_cm-1": 283, "symmetry": "B2g", "relative_intensity": null, "raman_active": true, "kinetic_energy": "Ru 74%, Ga 26%"}, {"frequency_cm-1": 285, "symmetry": "Eu (⊥ c)", "relative_intensity": 17, "raman_active": false, "kinetic_energy": "Ga 87%"}, {"frequency_cm-1": 285, "symmetry": "A2u (∥ c)", "relative_intensity": 77, "raman_active": false, "kinetic_energy": "Ga 61%, Ru 39%"}, {"frequency_cm-1": 298, "symmetry": "A1g", "relative_intensity": null, "raman_active": true, "kinetic_energy": "Ru 58%, Ga 42%"}, {"frequency_cm-1": 315, "symmetry": "Eu (⊥ c)", "relative_intensity": 100, "raman_active": false, "kinetic_energy": "Ga 57%, Ru 43%"}]}, "ground_state": {"method": "r²SCAN", "program": "dft", "energy_above_hull_meV_per_atom": 0, "magnetic_order": "none"}, "notes_on_the_results": {"notes": ["The Born charges, as means over directions and each element's atoms, are −7.41 for Ru and 2.47 for Ga. A line's dipole needn't follow from the mean Born charges, since their principal values run from −8.90 to −6.13 for Ru and from 1.20 to 3.82 for Ga."]}, "run_times": {"this_property": ["r²SCAN DFPT Γ-point phonons, permittivity and Born charges with their ground state (16 atoms, 5×5×5 k-mesh, further k-points of its own for the field's response): 2.9 min on 16 vCPUs (AMD EPYC)."]}}